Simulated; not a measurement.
{"formula": "K2Tl3Cl5", "space_group": "C2/m", "property": "refractive index and optical absorption", "method": {"name": "r²SCAN+rVV10 by independent particles, moved to HSE06's gap, without excitons, local fields, phonons or spin–orbit coupling", "program": "dft", "known_error": "In our tests on 54 crystals with direct gaps over 1.2 eV, it missed the refractive index measured below the gap by 3% on average, while Abbe numbers were about a quarter too high, and absorption near the edge was often only half the measured."}, "notes": ["If p, d or f levels of Tl form a band edge, spin–orbit coupling mixes them, which can brighten a weak or forbidden transition, though not one that parity forbids, and can shrink the spread between polarisations.", "The onsets share the error of HSE06's gap. In our tests on 150 semiconductors to which it gave 1 to 4 eV, HSE06 missed the measured gap by 0.3 eV on average, and was up to about 1 eV too narrow in ionic ones.", "In our tests on five halides of Tl or Pb, HSE06's gap with the coupling was 0.4 to 1.0 eV narrower than the measured one.", "Coordinates of k are in the reciprocal axes of the conventional cell.", "The remaining notes are on the crystal's structure and ground state.", "Without spin–orbit coupling, the gap in r²SCAN+rVV10 of a halide of Tl or Pb is typically about 10% too narrow.", "With spin–orbit coupling a gap in r²SCAN+rVV10 is usually too narrow, so it needn't be nearer the real one than the gap without."], "caution": "Some of these results are doubtful; see the notes after them.", "values": {"refractive_index_at_long_wavelengths": 1.91, "electronic_permittivity": 3.65, "refractive_index_at_589_nm": 1.98, "refractive_index_at_589_nm_by_polarisation": {"along b": 1.92, "nearly perpendicular to the ab plane": 1.99, "at 5° from a": 2.02}, "birefringence_at_long_wavelengths": 0.093, "birefringence_at_589_nm": 0.098, "abbe_number": 18, "onset_of_direct_absorption_at_1_per_μm_eV": 3.38, "onset_above_band_gap_eV": 0.07, "onset_of_direct_absorption_at_10_per_μm_eV": 4.27, "direct_absorption_at_589_nm_per_μm": 0, "efficiency_of_an_ideal_solar_cell_0.5_μm_thick_by_direct_absorption_percent": 1.7}, "structure": {"cell": {"a": 16.465, "b": 4.136, "c": 11.322, "beta": 126.67}, "sites": [["K", "4i", 0.1663, 0, 0.7678], ["Tl", "2a", 0, 0, 0], ["Tl", "4i", 0.3901, 0, 0.6361], ["Cl", "2d", 0, 0.5, 0.5], ["Cl", "4i", 0.2209, 0, 0.3022], ["Cl", "4i", 0.3868, 0, 0.0743]], "relaxed_in": "r²SCAN+rVV10", "starting_structure": "a calculated one from the Alexandria database"}, "ground_state": {"method": "r²SCAN+rVV10", "program": "dft", "energy_above_hull_meV_per_atom": 67, "magnetic_order": "none"}, "notes_on_the_results": {"notes": ["Every transition is moved up by 0.57 eV, which makes the least direct gap 3.36 eV, as in HSE06. The band gap in HSE06 is 3.31 eV, and without phonons nothing is absorbed between the two.", "The transition across r²SCAN+rVV10's least direct gap, at the zone-boundary point k = (0.5, 0.5, 0), is weak: its Kane energy 2|p|²/m is 0.41 eV, as a mean over polarisations. The first transition at that point whose mean Kane energy is 1 eV or more lies 2.43 eV higher.", "Some polarisation reaches 1 per μm at 3.36 eV, and at 3.99 eV all of them do, a spread of 0.63 eV. The first polarisation lies along b and the last at 4° from a, 90° apart.", "Up to 10 eV, the mean ε₂, smoothed by 0.1 eV, has a peak of 4.7 at 7.1 eV.", "Spin–orbit coupling, which is left out, narrows the least direct gap by 0.15 eV, and may move the onsets by as much."]}, "run_times": {"this_property": ["HSE06 single point with band energies (10 atoms, 36 k-points, bands at 6 k-points): 34 s on 16 vCPUs (Intel Xeon).", "r²SCAN+rVV10 single point with independent-particle optics (10 atoms, 60 k-points, 15-point k-mesh for the optics, 101 bands, k·p interpolation between the k-points): 64 s on 4 vCPUs (Intel Xeon).", "r²SCAN+rVV10 single point with independent-particle optics (10 atoms, 60 k-points, 1 k-point for the optics, 23 empty bands): 33 s on 4 vCPUs (Intel Xeon).", "Together these used 16 vCPU-minutes."]}}